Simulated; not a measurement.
{"formula": "K2Tl2SnCl6", "space_group": "C2/m", "property": "relaxed structure and formation energy", "method": {"name": "r²SCAN+rVV10", "program": "our DFT code"}, "notes": ["A learned potential took the relaxation's first steps, and DFT finished it. No distortion of lower symmetry was looked for, except any that an order of spins or orbitals brings, so the crystal may be unstable against one.", "The values with spin–orbit coupling rest on a further run, with no atom moved. All the others leave it out. In our tests on six compounds, our DFT code and VASP differed by 0.01 eV per atom on average in the coupling's effect on the formation energy.", "The hull is built from a list of measured and predicted phases of these elements, in the same method. Most of those were relaxed by a learned potential and then loosely by DFT, which in a few left the potential's cell as it was.", "Without spin–orbit coupling, which lowers free atoms of Tl, Pb, Bi and Po, the cohesive energy is too high.", "A label such as Cl1 counts that element's sites, in the structure's order.", "The formation energy is relative to bcc K, hcp Tl, grey Sn and Cl₂ molecules.", "Our list of phases has no other structure of this formula, so none was compared.", "Without spin–orbit coupling, the gap in r²SCAN+rVV10 of a halide of Tl or Pb is typically about 10% too narrow.", "With spin–orbit coupling a gap in r²SCAN+rVV10 is usually too narrow, so it needn't be nearer the real one than the gap without."], "values": {"formation_energy_eV_per_atom": -1.568, "energy_above_hull_meV_per_atom": 50, "cohesive_energy_eV_per_atom": 3.19, "band_gap_eV": 2.95, "gap_is_direct": false, "least_direct_gap_eV": 3.07, "density_g_per_cm3": 3.79, "volume_Å3_per_atom": 32.57, "magnetic_order": "none", "formation_energy_with_spin_orbit_eV_per_atom": -1.532, "band_gap_with_spin_orbit_eV": 2.72, "least_direct_gap_with_spin_orbit_eV": 2.84, "dimensions_of_bonding": 3, "is_polar": false, "nearest_neighbours_Å": {"Sn–Cl": 2.85, "K–Cl": 3.08, "Tl–Cl": 3.16}, "neighbours": {"K": "6 Cl (2 at 3.08, 2 at 3.10 and 2 at 3.11 Å) [KCl₆ octahedron, angles 80 to 99°]", "Tl": "6 Cl (2 at 3.16, 2 at 3.18 and 2 at 3.23 Å) [TlCl₆ octahedron, angles 80 to 99°]", "Sn": "6 Cl (4 at 2.85 and 2 at 2.86 Å) [SnCl₆ octahedron]", "Cl1": "1 Sn at 2.86 Å, 2 K at 3.10 Å and 2 Tl at 3.16 Å", "Cl2": "1 Sn at 2.85 Å, 2 K at 3.08 and 3.11 Å and 2 Tl at 3.18 and 3.23 Å"}, "lowest_mixture_of_other_formulas": [{"formula": "K2SnCl4", "space_group": "Cc", "share_of_atoms": 0.636, "formation_energy_eV_per_atom": -1.847, "structure_is_by_analogy": true}, {"formula": "TlCl", "space_group": "Pm-3m", "share_of_atoms": 0.364, "formation_energy_eV_per_atom": -1.214, "structure_is_from": "the Materials Project"}], "energy_above_that_mixture_meV_per_atom": 50}, "structure": {"cell": {"a": 7.785, "b": 12.862, "c": 7.577, "beta": 109.17}, "sites": [["K", "4g", 0, 0.3407, 0], ["Tl", "4h", 0, 0.1794, 0.5], ["Sn", "2a", 0, 0, 0], ["Cl", "4i", 0.22, 0, 0.7634], ["Cl", "8j", 0.2271, 0.1581, 0.2208]], "relaxed_in": "r²SCAN+rVV10", "before_relaxation": {"source": "a calculated one from the Alexandria database", "space_group": "C2/m", "cell": {"a": 7.94, "b": 13.128, "c": 7.793, "beta": 109.6}, "sites": [["K", "4g", 0, 0.3398, 0], ["Tl", "4h", 0, 0.177, 0.5], ["Sn", "2a", 0, 0, 0], ["Cl", "4i", 0.2174, 0, 0.7702], ["Cl", "8j", 0.2238, 0.1583, 0.2208]]}}, "notes_on_the_results": {"notes": ["Through its 6 Cl, Tl shares edges with 3 Tl and 2 Sn, and corners with 2 Sn. Through its 6 Cl, Sn shares edges with 4 Tl, and corners with 4 Tl. That count leaves out K.", "No moments survive from a start with parallel spins.", "The band gap is indirect, from Γ to the zone-boundary point k = (0, 1, 0). The least direct gap lies at the zone-boundary point k = (0, 1, 0). Here k is in the reciprocal axes of the conventional cell."], "on_the_method": {"known_error": "On compounds with a large volume per atom in our tests, it missed measured formation enthalpies by 0.06 eV per atom and volumes by 1.7% on average. Its competing phases and elements may have used any of our builds. Put on one zero, their energies agreed within 0.13 meV per atom in nine of ten, but about one magnetic run in fifty ended in another state."}}, "run_times": {"relaxation_and_ground_state": ["The learned potential PET-MAD, first guess at the structure, which DFT may not use (11 atoms): 13 s on 4 vCPUs (AMD EPYC).", "Our DFT code, r²SCAN+rVV10 single point, 2 runs (11 atoms, 3×3×3 k-mesh): 9 s and 15 s (spin-polarised) on 4 vCPUs (Intel Xeon).", "Our DFT code, r²SCAN+rVV10 relaxation, 2 runs (11 atoms): 5 s (3×3×3 k-mesh, 6 steps) and 8 s (5×5×5 k-mesh, 2 steps) on 16 vCPUs.", "Our DFT code, r²SCAN+rVV10 single point with band energies (11 atoms, 3×3×3 k-mesh, bands at 73 k-points): 8 s on 16 vCPUs (Intel Xeon).", "Our DFT code, r²SCAN+rVV10 single point with band energies (11 atoms, 3×3×3 k-mesh, bands at 10 k-points): 12 s on 4 vCPUs (Intel Xeon).", "Our DFT code, r²SCAN+rVV10+SOC single point with band energies, 2 runs (11 atoms, 3×3×3 k-mesh): 5 s (with a search for the band edges over many further k-points) and 19 s (bands at 12 k-points) on 16 vCPUs.", "Together these used 15 vCPU-minutes."]}}